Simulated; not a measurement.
{"formula": "AlN", "crystal": "AlN", "space_group": "P6_3mc", "property": "how much a point defect lowers the lattice thermal conductivity", "of": {"defect": "C on N's site", "site": "2b (0.3333, 0.6667, 0.3833)", "charge": 1, "unpaired_electrons": 2, "masses_amu": {"C": 12.0, "N": 14.0}, "1e20_per_cm3_as_percent_of_the_atoms": 0.1}, "method": {"programs": "VASP 6.6.1, with our own scripts for the relaxations and force constants", "steps": ["The defect's spin and starting structure were taken from a separate search of ours in VASP, among several structures.", "The aim was to relax it in r²SCAN in supercells of 72 and 192 sites, and in HSE06 and PBEsol in 72, in a uniform background charge, and to take its force constants from moving the nearby atoms by ±0.02 Å, for its scattering of phonons. The runs have a cutoff of 420 eV and one k-point, away from Γ, but for r²SCAN's relaxation in the small supercell, which has 3 symmetric ones."], "sites_in_the_supercells": {"small": 72, "large": 192}}, "no_result": "Its force constants in r²SCAN, in the small supercell, leave one distortion unstable, but relaxing along that gained under 1 meV. So either its well is too flat for these force constants to resolve, or the single k-point has softened it, and no harmonic scattering rates can be given.", "structure": {"host": {"cell_in_Å": {"r²SCAN": {"a": 3.105, "c": 4.976}, "HSE06": {"a": 3.104, "c": 4.975}, "PBEsol": {"a": 3.113, "c": 4.982}}, "sites_in_r²SCAN": [["Al", "2b", 0.3333, 0.6667, 0.0017], ["N", "2b", 0.3333, 0.6667, 0.3833]], "starting_structure": "a measured one from the Crystallography Open Database"}}, "notes": ["VASP prints its BRMIX warning once in a charged cell's first, rough run, since that starts from neutral atoms' density. That one is harmless."], "run_times": ["r²SCAN relaxation in VASP, 3 runs (72 atoms): 309 to 1,595 s each on 32 vCPUs (AMD EPYC, Intel Xeon).", "r²SCAN relaxation in VASP, 2 runs (72 atoms): 107 to 116 s each on 16 vCPUs (AMD EPYC).", "r²SCAN force constants in VASP, 4 runs (72 atoms): 1,218 to 3,974 s each on 16 vCPUs (AMD EPYC, Intel Xeon).", "the change in the force constants, and the supercell's stability: 3 s on 4 vCPUs (Intel Xeon)."]}